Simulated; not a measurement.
{"formula": "LaNiIr", "space_group": "Imma", "property": "Bader charges", "method": {"name": "r²SCAN, with Bader's analysis of the density", "program": "our DFT code", "known_error": "In our tests on over 100 crystals, our DFT code's and VASP's mean charges of an element differed by 0.01 e in the median, and by about 0.3 e at most, in perchlorates, where our DFT code's match a calculation with all the electrons."}, "notes": ["A Bader charge is not an oxidation state: in a salt it's usually smaller, and in an alloy it also counts how the atoms share the space.", "Our own script averages the atoms' charges, and gives any maximum of the density on a bond between two like atoms of a non-metal or metalloid to those atoms.", "Electrons between the atoms, as in an electride, count as an atom's unless the density has a maximum there.", "The values leave out spin–orbit coupling."], "values": {"mean_charges_e": {"La": 1.33, "Ni": -0.26, "Ir": -1.07}, "mean_basin_volumes_Å3": {"La": 18.8, "Ni": 13.6, "Ir": 20.4}}, "structure": {"cell": {"a": 5.185, "b": 5.49, "c": 7.42}, "sites": [["La", "4e", 0, 0.25, 0.6217], ["Ni", "4c", 0.25, 0.25, 0.25], ["Ir", "4a", 0, 0, 0]], "relaxed_in": "r²SCAN", "starting_structure": "a calculated one from the Alexandria database"}, "ground_state": {"method": "r²SCAN", "program": "our DFT code", "energy_above_hull_meV_per_atom": 5, "magnetic_order": "none"}, "run_times": {"this_property": ["Our DFT code, r²SCAN single point with Bader charges (6 atoms, 800 k-points): 31 s on 4 vCPUs (AMD EPYC)."]}}